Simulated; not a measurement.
{"formula": "K3LiU3S8", "space_group": "R-3m", "property": "band gap", "method": {"name": "HSE06, without phonons or spin–orbit coupling", "program": "dft", "known_error": "We have no test on such magnets, and in our tests on four magnetic dioxides of actinides HSE06 missed the measured gap by 0.3 eV on average."}, "notes": ["The least direct gap is taken within one spin.", "HSE06's band edges were sought on its k-mesh, at points where the ground state's bands lie at or near their edges, and where its own levels pointed to a narrower gap. So a place that symmetry doesn't fix is usually taken from those bands, and is only rough.", "Spin–orbit coupling, which is left out, splits a partly filled f shell, and may change this gap markedly.", "Coordinates of k are in the reciprocal axes of the conventional cell.", "The remaining notes are on the crystal's structure and ground state.", "A partly filled 5f shell has several states in r²SCAN, and a calculation can end in one that is up to 0.1 eV per atom above the lowest, with another gap and another ranking of the magnetic orders.", "The ground state's moments on uranium are the spins alone, without the orbital moments that spin–orbit coupling brings. The real moments on uranium, and their order, may be quite different, or they may vanish.", "r²SCAN puts the filled 5f levels of uranium too high and the empty ones too low, so the real gap may be much wider than r²SCAN's.", "r²SCAN+rVV10 can choose the wrong magnetic order, or give one to a crystal that really has none."], "caution": "The crystal's structure or ground state is in some doubt; see the notes after the results.", "values": {"band_gap_eV": 2.34, "gap_type": "indirect", "valence_top_at": "Γ", "conduction_bottom_at": "near k = (0.2, 0.2, 0)", "least_direct_gap_eV": 2.38, "least_direct_gap_at": "Γ", "band_gap_with_spin_orbit_eV": null}, "structure": {"cell": {"a": 8.027, "c": 21.756}, "sites": [["K", "9d", 0.5, 0, 0.5], ["Li", "3a", 0, 0, 0], ["U", "9e", 0.5, 0, 0], ["S", "6c", 0, 0, 0.2642], ["S", "18h", 0.1609, 0.8391, 0.6013]], "relaxed_in": "r²SCAN+rVV10", "starting_structure": "a calculated one from the Alexandria database"}, "ground_state": {"method": "r²SCAN+rVV10", "program": "dft", "energy_above_hull_meV_per_atom": 33, "band_gap_eV": 0.51, "band_gap_with_spin_orbit_eV": 0.42, "magnetic_order": "ferromagnetic", "kind_of_order_is_decided_in_this_method": false}, "notes_on_the_results": {"notes": ["Both edges belong to the majority spin.", "HSE06 with spin–orbit coupling isn't set up here for magnets. The change that the coupling makes in r²SCAN+rVV10 would leave a gap of 2.25 eV, but what it does to this partly filled shell there needn't hold in HSE06.", "The remaining notes are on the crystal's structure and ground state.", "The magnetic order is undecided, since the lowest states are too close to rank with confidence."]}, "run_times": {"this_property": ["HSE06 single point with band energies, 2 runs (15 atoms, 25 k-points, bands at 4 k-points, spin-polarised): 4.8 to 6.7 min each on 16 vCPUs.", "PBEsol+U single point, 2 runs (15 atoms, 2×2×2 k-mesh, spin-polarised): 17 to 86 s each on 4 vCPUs (Intel Xeon).", "PBEsol+U search for the lowest filling of the orbitals (15 atoms, 2×2×2 k-mesh, spin-polarised, light settings): 6.0 min on 4 vCPUs (Intel Xeon).", "Together these used 3.6 vCPU-hours."]}}